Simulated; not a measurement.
{"material": "amorphous In₈₇Sn₁₃ oxide", "family": "amorphous oxide semiconductors", "design": {"base": "In", "second": "Sn", "second_percent": 13, "third": null, "third_percent": 0, "fourth": null, "fourth_percent": 0}, "nominal_atomic_percent": {"In": 33.92, "O": 61.01, "Sn": 5.07}, "method": "One cell of this glass, which learned potentials quenched from the melt and DFT then relaxed. One cell's values scatter about the glass's. Springs kept the hot anions from pairing. So fast a quench leaves more disorder than a real glass has, and the composition may really crystallise or unmix. VASP then calculated the cells in r²SCAN+rVV10 at one k-point, without spin. A cell counts as relaxed if no force is over 0.15 eV/Å. A learned potential proposes how the ions follow a strain or a field, and directions in which it slides are pinned. That can leave one cell's modulus a fifth too high. The moduli are Voigt's averages, an upper bound. Neighbours are counted within 1.32 times the cation's usual distance to its three nearest anions, and their means are over the cations. The mean bond length averages each kind of bond's median. The formation energy is from the elements' crystals and molecules, whose runs had their own cutoff and k-meshes, with no correction. The electrons' responses are plain r²SCAN's. ε∞ is from our DFT code, by perturbation theory on a 3×3×3 mesh, with the cells as VASP had relaxed them. The ions' part of κ is VASP's, with Born charges from a finite field at one k-point. The spectrum is VASP's, of independent electrons on a 3×3×3 mesh, with the empty bands raised by HSE06's shift. Tauc's line is fitted where α is 30,000 to 200,000 per cm, and no gap is given where it ends well below the cells' lowest transitions. The index is at 633 nm, from our DFT code's ε∞, with that spectrum's dispersion.", "check_against_measurements": {"summary": "Against measurements on dense films and bulk glasses of oxides and oxynitrides, this method's mean error, and its root-mean-square error in a change, were: density 1% low and 5% (45 cases); Young's modulus 18% low and 21% (29 cases); index 1% high and 3% (34 cases); dielectric constant κ 3% low and 37% (76 cases); Tauc gap 13% low and 23% (31 cases, and 1 with no value). Over amorphous materials of all sorts, they were 1% high and 2% for 50 bond lengths, and 1% high and 13% for 53 coordination numbers. No formation energy or thermal conductivity was compared. Those cases had ε∞ from VASP's finite field at one k-point, so the index and κ with our DFT code's ε∞ haven't been compared with measurements.", "properties": {"density": {"bar": "met", "least_change_taken_as_resolved": "12%"}, "Young's modulus": {"bar": "missed, with an error in a change of 21% (23% among films), against a bar of 11% and 64% for predicting no change", "least_change_taken_as_resolved": "26%"}, "refractive index": {"bar": "missed, with an error in a change of 4.1% among films, against a bar of 3.5% and 19% for predicting no change", "least_change_taken_as_resolved": "7%"}, "dielectric constant κ": {"bar": "missed, with an error in a change of 37% (45% among films), against a bar of 15% and 90% for predicting no change", "least_change_taken_as_resolved": "57%"}, "mean bond length": {"bar": "missed, with an error in a change of 2.7% among films, against a bar of 2% and 22% for predicting no change", "least_change_taken_as_resolved": "4%"}, "mean coordination number": {"bar": "missed, with an error in a change of 13% (15% among films), against a bar of 10% and 69% for predicting no change", "least_change_taken_as_resolved": "17%"}}}, "atoms_in_the_cell": {"In": 34, "O": 61, "Sn": 5}, "density_g_per_cm3": 6.802, "youngs_modulus_gpa": 108.144, "mean_coordination": 5.769, "mean_bond_length_angstrom": 2.153, "formation_energy_ev_per_atom": -1.769, "static_dielectric_constant": 17.925, "refractive_index": 2.208, "bulk_modulus_gpa": 104.391, "shear_modulus_gpa": 40.737, "electronic_dielectric_constant": 4.511, "hse06_gap_between_levels_at_gamma_ev": 2.066, "failures": [], "structure_from_the_learned_potential": {"cubic_cell_side_angstrom": 11.038, "positions_angstrom": {"In": [[4.708, 6.141, 1.86], [3.81, 0.317, 9.451], [8.2, 9.748, 5.347], [0.261, 10.739, 4.2], [10.734, 7.556, 5.82], [1.23, 0.569, 7.402], [5.648, 6.931, 5.954], [8.534, 7.132, 8.326], [7.857, 4.673, 10.977], [5.245, 1.19, 2.232], [6.28, 9.474, 8.264], [6.968, 0.998, 10.443], [10.491, 4.605, 8.388], [9.626, 10.254, 9.557], [5.081, 3.889, 4.474], [5.813, 3.923, 7.543], [1.129, 0.383, 1.307], [8.478, 1.597, 7.598], [2.984, 1.086, 4.63], [10.982, 7.797, 1.532], [3.193, 8.972, 6.779], [6.43, 8.818, 0.39], [5.156, 6.541, 9.326], [9.005, 10.655, 1.846], [4.669, 3.754, 10.729], [1.693, 5.378, 10.694], [4.924, 9.157, 3.583], [2.381, 6.788, 4.175], [5.675, 1.023, 6.179], [2.174, 3.789, 2.488], [8.252, 2.466, 3.053], [11.037, 3.324, 5.481], [2.521, 5.368, 7.386], [10.276, 5.323, 2.962]], "O": [[10.284, 8.46, 8.089], [3.5, 5.108, 9.313], [4.967, 0.131, 4.218], [1.771, 7.089, 6.277], [10.328, 0.646, 0.164], [1.86, 7.703, 0.025], [6.904, 7.751, 9.617], [4.716, 10.548, 7.334], [1.057, 3.997, 7.118], [6.537, 8.448, 4.76], [6.134, 4.647, 9.471], [8.099, 9.956, 0.127], [6.815, 3.485, 5.783], [4.893, 10.041, 1.641], [9.048, 6.728, 1.898], [6.621, 5.752, 4.329], [1.048, 6.231, 8.876], [0.372, 3.766, 10.059], [3.243, 4.684, 0.9], [8.475, 2.654, 10.157], [8.349, 9.287, 3.262], [10.36, 0.659, 8.172], [2.071, 9.519, 8.496], [10.552, 8.742, 10.673], [9.127, 5.637, 9.686], [6.26, 2.767, 3.202], [2.042, 11.021, 3.124], [6.064, 4.797, 1.005], [7.331, 1.05, 1.533], [3.359, 7.859, 2.482], [2.138, 10.467, 5.828], [9.699, 0.985, 3.297], [10.978, 9.804, 2.163], [4.61, 7.55, 0.051], [4.414, 5.145, 6.454], [0.868, 2.465, 1.447], [3.6, 2.391, 3.001], [0.96, 4.508, 4.014], [2.552, 1.569, 8.595], [2.548, 10.576, 0.049], [9.297, 3.914, 4.301], [9.349, 3.389, 6.973], [7.684, 0.625, 5.863], [7.819, 10.999, 8.796], [0.854, 1.491, 5.391], [9.78, 5.97, 6.907], [4.972, 1.746, 11.008], [9.079, 6.605, 4.655], [3.953, 7.986, 5.05], [4.741, 7.796, 7.74], [3.715, 5.259, 3.526], [5.453, 10.253, 10.049], [9.186, 3.772, 1.516], [7.063, 5.855, 7.185], [10.275, 9.561, 5.504], [4.187, 2.405, 5.786], [0.642, 5.715, 1.428], [0.449, 7.308, 3.702], [7.709, 8.629, 7.07], [6.299, 1.984, 8.124], [6.175, 7.659, 2.151]], "Sn": [[8.226, 4.981, 5.722], [7.736, 7.346, 3.353], [10.282, 2.657, 0.191], [0.841, 8.177, 9.297], [3.309, 8.915, 0.788]]}}, "structure_relaxed_by_dft": {"cubic_cell_side_angstrom": 11.014, "positions_angstrom": {"In": [[4.689, 6.136, 1.858], [3.806, 0.326, 9.412], [8.183, 9.744, 5.324], [0.294, 10.668, 4.179], [10.707, 7.54, 5.805], [1.223, 0.573, 7.369], [5.643, 6.925, 5.942], [8.518, 7.121, 8.311], [7.852, 4.69, 10.976], [5.219, 1.187, 2.218], [6.27, 9.457, 8.241], [6.951, 1.007, 10.416], [10.472, 4.59, 8.377], [9.608, 10.231, 9.529], [5.073, 3.901, 4.472], [5.761, 3.904, 7.545], [1.147, 0.392, 1.305], [8.454, 1.607, 7.594], [2.978, 1.087, 4.607], [10.954, 7.78, 1.544], [3.182, 8.945, 6.761], [6.412, 8.815, 0.393], [5.158, 6.526, 9.311], [9.003, 10.634, 1.831], [4.681, 3.745, 10.717], [1.704, 5.378, 10.672], [4.885, 9.15, 3.582], [2.36, 6.765, 4.168], [5.658, 1.031, 6.16], [2.168, 3.804, 2.487], [8.22, 2.428, 3.082], [0.003, 3.306, 5.462], [2.515, 5.35, 7.361], [10.233, 5.283, 2.949]], "O": [[10.254, 8.457, 8.076], [3.512, 5.087, 9.269], [4.964, 0.14, 4.216], [1.769, 7.075, 6.268], [10.314, 0.648, 0.161], [1.868, 7.669, 0.01], [6.899, 7.736, 9.604], [4.7, 10.525, 7.306], [1.054, 3.974, 7.1], [6.519, 8.441, 4.734], [6.147, 4.636, 9.461], [8.09, 9.933, 0.118], [6.798, 3.46, 5.798], [4.873, 10.026, 1.639], [9.012, 6.693, 1.873], [6.592, 5.726, 4.312], [1.043, 6.213, 8.849], [0.381, 3.764, 10.05], [3.25, 4.681, 0.897], [8.458, 2.661, 10.137], [8.359, 9.251, 3.242], [10.34, 0.67, 8.15], [2.067, 9.505, 8.478], [10.536, 8.722, 10.664], [9.116, 5.631, 9.671], [6.231, 2.753, 3.212], [2.094, 10.943, 3.095], [6.06, 4.803, 1.018], [7.313, 1.042, 1.534], [3.324, 7.843, 2.48], [2.125, 10.431, 5.798], [9.69, 0.966, 3.311], [10.971, 9.786, 2.153], [4.592, 7.539, 0.048], [4.403, 5.135, 6.418], [0.874, 2.469, 1.457], [3.57, 2.374, 2.973], [0.957, 4.526, 4.022], [2.545, 1.578, 8.558], [2.544, 10.56, 0.027], [9.27, 3.879, 4.303], [9.324, 3.386, 6.966], [7.674, 0.649, 5.839], [7.8, 10.975, 8.763], [0.863, 1.481, 5.345], [9.765, 5.956, 6.892], [4.948, 1.737, 10.996], [9.056, 6.563, 4.632], [3.943, 7.956, 5.038], [4.731, 7.782, 7.727], [3.693, 5.244, 3.518], [5.441, 10.237, 10.026], [9.16, 3.756, 1.54], [7.042, 5.841, 7.176], [10.252, 9.541, 5.501], [4.164, 2.417, 5.774], [0.646, 5.698, 1.439], [0.442, 7.331, 3.699], [7.69, 8.605, 7.036], [6.254, 1.966, 8.137], [6.158, 7.647, 2.142]], "Sn": [[8.209, 4.952, 5.727], [7.714, 7.323, 3.339], [10.261, 2.657, 0.203], [0.839, 8.162, 9.275], [3.288, 8.902, 0.788]]}}, "run_times": ["r²SCAN response to a field in our DFT code, 4 runs (100 atoms): 28 to 30 s each on one H100."]}